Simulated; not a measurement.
{"material": "amorphous SiO₂/largely crystalline HfO₂ with an oxide layer of 75% Ge and 25% Dy", "family": "dipole layers between amorphous silica and largely crystalline hafnia", "design": {"dopant": "Dy", "codopant": "Ge", "share": 75}, "added_cations_1e14_per_cm2": {"Dy": 1.81, "Ge": 5.44}, "method": "Learned potentials made this structure. NEP89 quenched the two films, and PET-MAD relaxed them, and then, with every mass set to 25 u, melted the middle of the stack at 5000 K, held it at 3200 K for 4.5 ps, cooled it to 1400 K in 9 ps and then to 100 K, and relaxed it. r²SCAN in our DFT code at 500 eV (PAW, Γ point, dipole correction) then relaxed it for up to 12 steps, towards 0.12 eV/Å. Atoms tagged 0 stayed where the potentials put them, and those tagged 2 moved as one body. The undoped stacks' and crystalline oxides' values were calculated beforehand in our DFT code, with the same PAW files. A threshold shift is the vacuum step of a blank, which is the same stack with a layer of HfO₂, less this stack's. The learned potential is poor for open 4f shells, so it melted Y in place of Dy, and only the DFT relaxation tells the two apart. There Dy is trivalent, with its 4f electrons held in the core, so their levels are left out of the gap.", "check_against_measurements": "This method missed its check: for six elements, differences between mean shifts were 0.32 V off, where 0.25 was allowed and predicting no change gives 0.44. That supports a large change's direction, and not its size. The other quantities are unchecked. Measured with Dy alone, in other stacks: about −0.25 V from a 1 nm cap, of which an unknown share reached the interface (Van Elshocht et al., Journal of Vacuum Science and Technology B 27, 209, 2009). No measured shift was compared for Ge.", "limits": "There is no silicon channel, gate metal or fixed charge, and the layer was put at the interface by hand. The potentials have no explicit long-range electrostatics. PET-MAD's energies favour large dipoles more than r²SCAN's do, so it probably exaggerates differences between layers. The slab's free faces can set its gap. The melt's height is fixed by an assumed volume for each oxide, which the added thickness mostly repeats.", "note": "This is one small glass. Its step scatters from glass to glass by 0.6 to 1.2 V, depending on the layer, so only the mean of many is a prediction. A state's shares are as our DFT code divides it among the atoms, and another division would give other shares.", "caution": "Some of these results are doubtful; see the notes after them.", "zero_of_the_shifts": "The blank only adds HfO₂ to HfO₂, which should shift nothing, yet its vacuum step lies 0.26 ± 0.05 V from that of the stack with no layer, for an unknown cause. So the zero of these shifts is unsure by about that much, and those from the blank were mostly more negative than the measured ones. This layer's mean shift is negative from the blank and positive from the stack with no layer, so the calculation doesn't show which way it moves a threshold.", "threshold_shift_of_all_cells_V": {"mean": -0.14, "standard_error": 0.072, "cells": 127, "mean_from_the_stack_with_no_layer": 0.128}, "r2SCAN": {"vacuum_step_hafnia_less_silica_eV": -2.054, "slab_gap_eV": 3.903, "highest_filled_state_shares": {"O": 0.94, "Si": 0.03, "Hf": 0.01, "Dy": 0.01, "Ge": 0.0}, "lowest_empty_state_shares": {"O": 0.4, "Si": 0.0, "Hf": 0.6, "Dy": 0.0, "Ge": 0.0}, "threshold_shift_V": 0.214, "largest_force_left_eV_per_angstrom": 0.06, "dopants": {"Dy": {"effective_coordination_number": 5.56, "oxygen_bond_angstrom": 2.311, "share_of_its_oxygens_on_Si": 0.33, "share_of_its_oxygens_on_Hf": 0.5}, "Ge": {"effective_coordination_number": 4.06, "oxygen_bond_angstrom": 1.768, "share_of_its_oxygens_on_Si": 0.19, "share_of_its_oxygens_on_Hf": 0.52}}, "Si_O_Si_bridges": 45, "oxygens_on_one_Si": 6, "O_O_bonds": 0}, "structure_from_the_learned_potentials": {"cell_angstrom": [10.5, 10.5, 29.0], "elements": "O Si O Si O O Si Si O Si O Si O O O O Si O O O O Si Si O O O Si O O O O O Si O O O O Si O O O O Si O O Si Si Si O O O Si O O Si O O O O O O Si Si O O O O O Si Si Si Si O Hf O O Hf O O O Hf Hf O O O Hf O Hf O Hf O O Hf O O O O Hf O O O O O Hf Hf O O Hf Hf O O Hf Hf O Hf O O Hf O O O O O O O O Hf O Hf O Hf O O O O O O Hf O O O Hf Hf Hf O Dy O Ge O O O O O Ge O Ge O O Ge O Ge O O Dy O O Ge", "tags": "00111000011111000101011110011001010101110110101111110011011000000000001111222222211212111121222212111111212122222222212111122221112212121111211111111111111111111111111", "positions_angstrom": [[10.264, 2.8, 5.336], [2.263, 7.018, 6.881], [7.325, 9.728, 16.293], [7.59, 0.22, 12.092], [4.145, 7.498, 10.807], [3.798, 2.827, 8.126], [10.419, 5.594, 7.376], [8.931, 3.667, 5.845], [3.517, 6.931, 5.878], [4.85, 6.92, 12.167], [5.539, 1.972, 9.728], [4.067, 2.689, 9.687], [7.664, 4.199, 11.469], [4.642, 10.303, 10.784], [2.628, 7.058, 8.461], [5.298, 7.05, 7.702], [6.586, 6.3, 8.294], [8.038, 9.288, 12.618], [7.691, 7.498, 8.359], [8.71, 6.492, 10.527], [1.378, 5.684, 6.698], [0.916, 0.4, 12.475], [3.645, 0.795, 11.629], [8.883, 2.511, 9.706], [0.452, 0.297, 10.898], [4.754, 1.205, 6.184], [3.985, 2.627, 6.521], [7.152, 0.052, 10.513], [0.729, 1.845, 13.169], [5.816, 10.239, 8.155], [1.142, 0.468, 5.967], [4.78, 7.879, 13.531], [9.658, 3.0, 8.406], [0.077, 9.812, 13.286], [2.437, 2.69, 5.973], [4.479, 2.37, 19.462], [10.167, 6.987, 8.153], [7.356, 5.716, 11.006], [3.909, 4.072, 10.487], [6.488, 0.528, 13.297], [7.506, 3.908, 5.059], [1.685, 8.499, 10.436], [5.79, 0.347, 9.716], [3.308, 9.922, 7.277], [10.182, 3.609, 11.602], [5.055, 7.336, 6.114], [0.579, 9.553, 9.866], [9.054, 7.468, 9.249], [6.349, 5.652, 9.74], [8.417, 1.646, 12.102], [9.604, 8.87, 9.789], [2.981, 4.817, 11.604], [1.452, 8.335, 6.373], [1.031, 9.946, 8.373], [2.662, 7.268, 10.078], [3.004, 1.705, 10.434], [5.306, 8.948, 5.891], [2.046, 3.98, 12.582], [6.484, 6.642, 12.08], [5.923, 6.235, 5.249], [10.247, 4.506, 8.559], [1.723, 9.815, 6.951], [6.281, 4.722, 5.82], [6.855, 5.044, 7.309], [4.933, 3.802, 5.892], [8.547, 2.899, 7.228], [9.44, 5.187, 6.155], [0.447, 2.175, 7.821], [0.943, 2.064, 6.252], [4.836, 10.209, 6.849], [0.546, 3.462, 12.97], [8.755, 2.984, 11.248], [0.955, 4.583, 16.553], [0.535, 8.811, 17.798], [0.685, 6.332, 23.878], [0.68, 8.774, 23.939], [9.435, 2.386, 23.516], [2.431, 6.381, 21.919], [4.181, 6.331, 23.876], [2.432, 1.134, 21.935], [2.431, 7.627, 23.508], [4.205, 4.009, 18.409], [7.62, 2.414, 20.124], [9.432, 9.106, 22.126], [0.646, 7.706, 19.74], [5.934, 2.386, 23.517], [4.257, 10.458, 20.322], [6.007, 1.168, 19.796], [5.196, 1.252, 15.53], [2.41, 6.635, 19.834], [5.929, 6.385, 21.918], [0.499, 9.639, 16.027], [0.684, 4.969, 22.401], [2.432, 3.852, 22.12], [7.683, 8.774, 23.941], [0.683, 3.531, 23.936], [7.606, 10.308, 20.143], [9.432, 7.63, 23.509], [6.968, 1.841, 17.841], [2.168, 2.687, 18.708], [5.971, 7.791, 18.154], [4.116, 5.184, 20.231], [7.786, 4.048, 16.5], [9.388, 6.562, 19.756], [4.182, 10.22, 22.417], [2.432, 7.617, 17.847], [9.435, 6.382, 21.922], [0.695, 3.996, 18.447], [7.684, 10.222, 22.419], [5.934, 3.856, 22.122], [7.684, 1.089, 23.894], [2.433, 2.384, 23.517], [0.682, 10.221, 22.418], [9.436, 3.852, 22.118], [7.686, 4.968, 22.398], [0.686, 1.087, 23.894], [4.18, 8.772, 23.937], [9.323, 1.06, 19.802], [4.184, 1.086, 23.893], [0.528, 7.065, 16.43], [4.117, 7.709, 19.842], [3.291, 6.205, 15.518], [0.724, 5.131, 20.195], [5.934, 9.11, 22.13], [7.686, 3.531, 23.932], [5.933, 1.138, 21.935], [5.932, 7.628, 23.508], [2.568, 5.269, 18.232], [7.685, 8.971, 18.416], [2.38, 10.081, 18.368], [4.182, 4.968, 22.4], [2.431, 9.107, 22.126], [7.673, 7.678, 20.038], [9.433, 1.133, 21.936], [9.737, 2.631, 18.63], [7.681, 6.334, 23.872], [9.398, 5.157, 18.249], [2.574, 1.011, 19.754], [7.802, 5.168, 20.27], [5.546, 10.394, 18.114], [4.182, 3.529, 23.933], [7.849, 3.787, 18.582], [4.093, 8.875, 18.096], [5.941, 6.516, 19.793], [9.157, 7.736, 17.98], [9.44, 5.525, 15.63], [1.938, 8.075, 14.072], [0.333, 8.681, 14.583], [10.3, 4.278, 14.12], [6.221, 3.467, 14.124], [6.972, 6.078, 15.101], [6.042, 4.86, 18.592], [4.065, 5.573, 12.559], [1.977, 6.104, 16.66], [0.696, 0.422, 20.32], [6.348, 0.65, 16.676], [4.16, 8.823, 16.066], [4.304, 1.866, 12.692], [5.557, 1.877, 13.901], [9.391, 7.628, 14.557], [3.493, 7.828, 14.809], [2.106, 5.914, 10.779], [2.512, 0.013, 12.447], [7.281, 8.245, 14.297], [9.483, 10.163, 18.387], [4.856, 4.064, 16.509], [6.314, 4.499, 15.59]]}, "structure_after_r2SCAN": {"cell_angstrom": [10.5, 10.5, 29.0], "elements": "O Si O Si O O Si Si O Si O Si O O O O Si O O O O Si Si O O O Si O O O O O Si O O O O Si O O O O Si O O Si Si Si O O O Si O O Si O O O O O O Si Si O O O O O Si Si Si Si O Hf O O Hf O O O Hf Hf O O O Hf O Hf O Hf O O Hf O O O O Hf O O O O O Hf Hf O O Hf Hf O O Hf Hf O Hf O O Hf O O O O O O O O Hf O Hf O Hf O O O O O O Hf O O O Hf Hf Hf O Dy O Ge O O O O O Ge O Ge O O Ge O Ge O O Dy O O Ge", "tags": "00111000011111000101011110011001010101110110101111110011011000000000001111222222211212111121222212111111212122222222212111122221112212121111211111111111111111111111111", "positions_angstrom": [[10.264, 2.8, 5.336], [2.263, 7.018, 6.881], [7.727, 9.265, 15.94], [7.779, 0.06, 11.956], [4.249, 7.451, 10.724], [3.798, 2.827, 8.126], [10.419, 5.594, 7.376], [8.931, 3.667, 5.845], [3.517, 6.931, 5.878], [5.002, 6.86, 12.052], [5.611, 1.942, 9.713], [4.133, 2.641, 9.668], [7.833, 4.13, 11.456], [4.764, 10.234, 10.754], [2.628, 7.058, 8.461], [5.298, 7.05, 7.702], [6.586, 6.3, 8.294], [8.322, 9.134, 12.397], [7.691, 7.498, 8.359], [8.801, 6.428, 10.471], [1.378, 5.684, 6.698], [1.063, 0.291, 12.45], [3.765, 0.703, 11.607], [8.889, 2.443, 9.675], [0.53, 0.247, 10.902], [4.754, 1.205, 6.184], [3.985, 2.627, 6.521], [7.275, -0.007, 10.399], [0.897, 1.728, 13.158], [5.816, 10.239, 8.155], [1.142, 0.468, 5.967], [5.024, 7.822, 13.39], [9.658, 3.0, 8.406], [0.273, 9.676, 13.272], [2.437, 2.69, 5.973], [4.926, 1.781, 19.177], [10.167, 6.987, 8.153], [7.482, 5.614, 10.945], [4.0, 4.034, 10.442], [6.637, 0.241, 13.138], [7.506, 3.908, 5.059], [1.736, 8.462, 10.433], [5.877, 0.322, 9.69], [3.308, 9.922, 7.277], [10.354, 3.412, 11.496], [5.055, 7.336, 6.114], [0.623, 9.51, 9.862], [9.068, 7.469, 9.234], [6.419, 5.588, 9.726], [8.536, 1.526, 12.067], [9.64, 8.851, 9.793], [3.096, 4.778, 11.563], [1.452, 8.335, 6.373], [1.031, 9.946, 8.373], [2.724, 7.24, 10.068], [3.107, 1.644, 10.446], [5.306, 8.948, 5.891], [2.196, 3.889, 12.526], [6.642, 6.562, 12.02], [5.923, 6.235, 5.249], [10.247, 4.506, 8.559], [1.723, 9.815, 6.951], [6.281, 4.722, 5.82], [6.855, 5.044, 7.309], [4.933, 3.802, 5.892], [8.547, 2.899, 7.228], [9.44, 5.187, 6.155], [0.447, 2.175, 7.821], [0.943, 2.064, 6.252], [4.836, 10.209, 6.849], [0.709, 3.325, 12.874], [8.873, 2.87, 11.227], [1.42, 4.132, 16.204], [1.023, 8.308, 17.574], [1.156, 5.719, 23.558], [1.151, 8.161, 23.62], [9.906, 1.773, 23.197], [2.902, 5.768, 21.6], [4.651, 5.718, 23.557], [2.903, 0.521, 21.616], [2.902, 7.014, 23.189], [4.613, 3.446, 18.129], [8.098, 1.858, 19.844], [9.902, 8.493, 21.807], [1.081, 7.136, 19.477], [6.405, 1.773, 23.198], [4.703, 9.835, 19.958], [6.498, 0.637, 19.499], [5.537, 0.934, 15.438], [2.863, 6.056, 19.536], [6.399, 5.772, 21.599], [0.956, 9.254, 15.882], [1.155, 4.356, 22.082], [2.903, 3.239, 21.8], [8.154, 8.161, 23.622], [1.153, 2.918, 23.616], [8.06, 9.74, 19.855], [9.903, 7.017, 23.19], [7.454, 1.331, 17.55], [2.65, 2.17, 18.371], [6.385, 7.247, 17.887], [4.533, 4.58, 19.926], [8.133, 3.676, 16.262], [9.839, 6.003, 19.448], [4.653, 9.607, 22.098], [2.932, 7.112, 17.662], [9.906, 5.769, 21.603], [1.157, 3.459, 18.066], [8.154, 9.609, 22.1], [6.404, 3.243, 21.803], [8.154, 0.476, 23.575], [2.904, 1.771, 23.198], [1.153, 9.608, 22.098], [9.907, 3.239, 21.798], [8.156, 4.355, 22.079], [1.156, 0.474, 23.574], [4.651, 8.159, 23.618], [9.785, 0.517, 19.487], [4.654, 0.473, 23.573], [1.026, 6.648, 16.226], [4.591, 7.109, 19.649], [3.728, 5.936, 15.23], [1.206, 4.535, 19.863], [6.404, 8.497, 21.81], [8.157, 2.918, 23.612], [6.404, 0.525, 21.616], [6.402, 7.015, 23.189], [3.021, 4.747, 17.907], [8.113, 8.418, 18.123], [2.794, 9.577, 18.118], [4.653, 4.355, 22.081], [2.902, 8.494, 21.807], [8.125, 7.114, 19.734], [9.904, 0.52, 21.617], [10.209, 2.091, 18.324], [8.151, 5.72, 23.553], [9.873, 4.621, 17.926], [3.037, 0.505, 19.455], [8.3, 4.593, 19.962], [6.086, 9.851, 17.85], [4.652, 2.916, 23.614], [8.316, 3.24, 18.272], [4.544, 8.406, 17.992], [6.39, 5.947, 19.492], [9.568, 7.167, 17.654], [9.732, 5.321, 15.566], [2.248, 7.815, 13.857], [0.659, 8.414, 14.393], [10.418, 4.144, 13.975], [6.557, 3.153, 13.92], [7.344, 5.778, 14.928], [6.48, 4.254, 18.379], [4.218, 5.525, 12.477], [2.446, 5.624, 16.356], [1.155, -0.115, 20.008], [6.77, 0.167, 16.389], [4.485, 8.551, 15.955], [4.446, 1.711, 12.707], [5.787, 1.605, 13.801], [9.734, 7.358, 14.405], [3.785, 7.631, 14.672], [2.196, 5.887, 10.789], [2.644, -0.115, 12.398], [7.631, 7.931, 14.003], [9.901, 9.59, 18.123], [5.218, 3.741, 16.248], [6.687, 4.191, 15.358]]}, "notes_on_the_results": {"known_limit": "Where our DFT code holds a lanthanide's 4f shell in the core, it uses pslibrary's PAW files with an added f projector. That projector was set by agreement with VASP, so a repeat in VASP isn't wholly independent. "}, "run_times": ["melt and quench of 2 cells with the learned potential PET-MAD, 64 runs (167 atoms): 2,056 to 4,812 s each on 4 vCPUs (AMD EPYC, Intel Xeon).", "r²SCAN relaxation in our DFT code, 127 runs (167 atoms): 103 to 2,742 s each on 16 vCPUs (AMD EPYC, Intel Xeon).", "HSE06 single point in our DFT code, 4 runs (167 atoms): 572 to 2,752 s each on 16 vCPUs (AMD EPYC, Intel Xeon)."]}